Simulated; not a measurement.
{"formula": "Sr2AuO2Cl", "space_group": "R-3m", "property": "relaxed structure and formation energy", "method": {"name": "r²SCAN", "program": "dft", "known_error": "On oxides and halides in our tests, it missed measured formation enthalpies by 0.07 eV per atom and volumes by 1% on average. Its competing phases and elements may have used any of our builds. Put on one zero, their energies agreed within 0.13 meV per atom in nine of ten, but about one magnetic run in fifty ended in another state."}, "notes": ["A learned potential took the relaxation's first steps, and DFT finished it. No distortion of lower symmetry was looked for, except any that an order of spins or orbitals brings, so the crystal may be unstable against one.", "The values with spin–orbit coupling rest on a further run, with no atom moved. All the others leave it out.", "The hull is built from a list of measured and predicted phases of these elements, in the same method. Most of those were relaxed by a learned potential and then loosely by DFT, which in a few left the potential's cell as it was.", "In our tests the cohesive energies of 22 transition metals missed by 0.4 eV per atom on average, and a compound carries its elements' errors in proportion.", "The formation energy is relative to fcc Sr (ferromagnetic in r²SCAN, unlike the real metal; the moments lower that metal by about 8 meV per Sr atom), fcc Au, O₂ molecules and Cl₂ molecules.", "Our list of phases has no other structure of this formula, so none was compared.", "In our tests on compounds of Rh, Ir, Pd, Pt or Au with oxygen or a halogen, the gap in r²SCAN was typically 30 to 50% narrower than HSE06's, which may itself be too wide.", "With spin–orbit coupling a gap in r²SCAN is usually too narrow, so it needn't be nearer the real one than the gap without."], "structure": {"cell": {"a": 4.043, "c": 28.173}, "sites": [["Sr", "6c", 0, 0, 0.2417], ["Au", "3a", 0, 0, 0], ["O", "6c", 0, 0, 0.0712], ["Cl", "3b", 0, 0, 0.5]], "relaxed_in": "r²SCAN", "before_relaxation": {"source": "a guess, made by putting other elements into another crystal's structure, and relaxing or resizing it with learned potentials", "space_group": "R-3m", "cell": {"a": 4.044, "c": 28.317}, "sites": [["Sr", "6c", 0, 0, 0.2419], ["Au", "3a", 0, 0, 0], ["O", "6c", 0, 0, 0.071], ["Cl", "3b", 0, 0, 0.5]]}}, "values": {"formation_energy_eV_per_atom": -2.32, "energy_above_hull_meV_per_atom": 0, "cohesive_energy_eV_per_atom": 4.65, "band_gap_eV": 2.97, "gap_is_direct": true, "least_direct_gap_eV": 2.97, "density_g_per_cm3": 5.49, "volume_Å3_per_atom": 22.16, "magnetic_order": "none", "formation_energy_with_spin_orbit_eV_per_atom": -2.317, "band_gap_with_spin_orbit_eV": 2.81, "least_direct_gap_with_spin_orbit_eV": 2.81, "dimensions_of_bonding": 3, "is_polar": false, "nearest_neighbours_Å": {"Au–O": 2.01, "Sr–O": 2.4, "Sr–Cl": 3.15}, "neighbours": {"Sr": "3 O at 2.40 Å and 3 Cl at 3.15 Å [SrO₃Cl₃ octahedron, angles 78 to 114°]", "Au": "2 O at 2.01 Å (180° apart)", "O": "1 Au at 2.01 Å and 3 Sr at 2.40 Å", "Cl": "6 Sr at 3.15 Å"}, "shortest_distances_of_other_pairs_Å": {"Sr–Au": 3.48}, "lowest_mixture_of_other_formulas": [{"formula": "Sr5Au2O8", "space_group": "I4/mmm", "share_of_atoms": 0.417, "formation_energy_eV_per_atom": -2.2, "structure_is_from": "the Materials Project"}, {"formula": "Sr4OCl6", "space_group": "P6_3mc", "share_of_atoms": 0.306, "formation_energy_eV_per_atom": -2.928, "structure_is_from": "the Materials Project"}, {"formula": "SrO", "space_group": "Fm-3m", "share_of_atoms": 0.167, "formation_energy_eV_per_atom": -2.976, "structure_is_from": "the Materials Project"}, {"formula": "Au", "share_of_atoms": 0.111}], "energy_above_that_mixture_meV_per_atom": -13}, "notes_on_the_results": {"notes": ["Through its 3 O and 3 Cl, Sr shares edges with 9 Sr, and corners with 3 Sr (Sr–Cl–Sr 180°). That count leaves out Au.", "No moments survive from a start with parallel spins.", "The band gap is direct, at the zone-boundary point k = (0.5, 0, 0.5). Here k is in the reciprocal axes of the conventional cell."]}, "run_times": {"relaxation_and_ground_state": ["The learned potential PET-MAD, first guess at the structure, which DFT may not use (6 atoms): 7 s on 4 vCPUs (Intel Xeon).", "r²SCAN single point, 3 runs (6 atoms): from 5 s (64 k-points) to 13 s (392 k-points) on 4 vCPUs (Intel Xeon), summing to 28 s.", "r²SCAN relaxation (6 atoms, 100 k-points, 4 steps): 8 s on 4 vCPUs (Intel Xeon).", "r²SCAN single point with band energies, 2 runs (6 atoms, 100 k-points): 5 s (bands at 5 k-points) and 11 s (bands at 50 k-points) on 4 vCPUs (Intel Xeon).", "r²SCAN+SOC single point with band energies (6 atoms, 64 k-points, bands at 6 k-points): 10 s on 4 vCPUs (Intel Xeon).", "r²SCAN+SOC single point with band energies (6 atoms, 64 k-points, with a search for the band edges over many further k-points): 8 s on 16 vCPUs (Intel Xeon).", "Together these used 6.7 vCPU-minutes."]}}